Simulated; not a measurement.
{"material": "BiScO₃/Ba₀.₅Sr₀.₅HfO₃ on BaZr₀.₅Ti₀.₅O₃(001)", "family": "junctions of perovskite oxides", "design": {"substrate": "BaZr0.5Ti0.5O3", "face": "001", "first": "BiScO3", "second": "Ba0.5Sr0.5HfO3"}, "junction": "BiScO₃/Ba₀.₅Sr₀.₅HfO₃ on BaZr₀.₅Ti₀.₅O₃(001)", "structure": "perovskite", "substrate": "BaZr₀.₅Ti₀.₅O₃", "face": "(001)", "method": {"program": "dft", "version": "0.2.0 for most permittivities and relaxations of superlattices", "settings": "PAW at 520 eV. Each layer is relaxed in r²SCAN as a strained bulk crystal. Its band edges are those of a dielectric-dependent hybrid, which is PBE0 with its share of exact exchange set once to the inverse of the layer's electronic permittivity in r²SCAN. r²SCAN adds the shifts from a finer k-mesh and from spin–orbit coupling. The potentials at the atoms of an r²SCAN superlattice line up the two layers, whose middles are held while the interfaces relax, and the barriers are the mean of its two interfaces'."}, "check_against_measurements": {"summary": "The barrier for holes was compared with five measured junctions (Schafranek et al., 2011; Treske et al., 2015; Baniecki et al., 2017; Kim et al., 2019; Hoffmann et al., 2026), which are too few for a verdict. Two of the five are photoemission values that their authors think 0.3 and 0.4 eV too small, and two more junctions were left out since laboratories disagree. Its mean error was 0.58 eV in a value, more than the measured values' mean size of 0.34 eV, and 0.43 eV in a change between two junctions, which beats predicting no change (0.73 eV) only through one of the five. Two barriers calculated as 1.1 eV were measured as 0.16 and 0.30 eV, and one calculated as −0.54 eV as 0.15 eV. HSE06, which hadn't been chosen beforehand, did better on the same five, with 0.37 eV in a value and 0.16 eV in a change. The barrier for electrons did worse than predicting no change, with a mean error of 1.2 eV on six junctions, whose values were derived from valence offsets and gaps, or from tunnelling fits that their authors call underestimates (Kim et al., 2017 and 2019; Cho et al., 2021). Alloys and the gaps are unchecked.", "properties": {"barrier for holes": {"bar": "missed, with too few cases, an error in a change of 0.43 eV, against a bar of 0.35 and 0.73 for predicting no change, and an error in a value of 0.58 eV, against a bar of 0.17", "least_change_taken_as_resolved": "0.75 eV"}}, "failed": {"barrier for electrons": "an error in a change of 0.83 eV, against a bar of 0.13 and 0.27 for predicting no change"}}, "warnings": "An alloy is one small ordered cell, the interfaces are undoped, and the atoms don't vibrate. Whether a layer could be grown, or would relax its strain, separate or take another structure, is untested. Each bulk layer keeps a centre of inversion, so a ferroelectric is calculated unpolarised. The superlattice's free planes can polarise. In five junctions with a titanate, barring their moves in the plane changed the r²SCAN line-up by up to 0.05 eV. Relaxed in the DFT code's r²SCAN, eleven alloys' lattice constants lay from 0.1% below to 0.8% above the interpolated ones, so an alloy's strains can be out by that much. Two B cations in equal amounts are in rock-salt order, whose gap may be far from a random alloy's. The layers share an AO plane at one interface and a BO₂ plane at the other, and the barriers are the mean of the two. Those planes leave no charge even where the cations' valences differ, so any electron gas is left out.", "definitions": "The barrier for electrons is the second layer's conduction edge less the first's, and that for holes is the first's valence edge less the second's. Of the four methods, the last is the result, and the only one that the check against measurements speaks of. The substrate only sets the lattice in the plane. Strain is positive under tension, against a lattice that in an alloy is interpolated linearly between calculated ones.", "barriers_from_the_first_layer_into_the_second_eV": {"r²SCAN": {"electrons": 0.703, "holes": 0.505}, "HSE06": {"electrons": 0.807, "holes": 0.78}, "dielectric-dependent hybrid": {"electrons": 1.024, "holes": 1.095}, "that hybrid with spin–orbit coupling": {"electrons": 1.5, "holes": 1.033}}, "calculated_alignment": "straddling (type I)", "layers": [{"material": "BiScO₃", "is_an_ordered_model_of_an_alloy": false, "strains_along_the_cell_vectors_in_the_plane_percent": [1.77, 1.77], "principal_strains_in_the_plane_percent": [1.77, 1.77], "strain_along_the_growth_percent": -1.63, "mean_bonds_A": {"Sc–O": 2.138}, "mean_B_O_B_angles_degrees": {"in the plane": 143.9, "across the plane": 140.7}, "electronic_permittivity_r2scan": 6.05, "share_of_exact_exchange": 0.165, "orbitals_of_the_edges_r2scan": {"valence": {"O 2p": 0.746, "Sc 3d": 0.031, "Bi 6s": 0.184, "Bi 6p": 0.031}, "conduction": {"O 2s": 0.136, "O 2p": 0.128, "Sc 3s": 0.005, "Sc 4s": 0.017, "Sc 3d": 0.183, "Bi 6p": 0.53}}, "gap_eV": {"r²SCAN": 3.197, "HSE06": 3.824, "dielectric-dependent hybrid": 3.927, "that hybrid with spin–orbit coupling": 3.434}, "structure_before_relaxing_A": {"symbols": ["O", "O", "O", "O", "O", "O", "O", "O", "O", "O", "O", "O", "Sc", "Sc", "Sc", "Sc", "Bi", "Bi", "Bi", "Bi"], "cell": [[5.798, 0.0, 0.0], [0.0, 5.798, 0.0], [0.0, 0.0, 7.972493]], "positions": [[1.30455, 1.59445, -0.199307], [4.20355, 1.30455, 0.199307], [1.59445, 4.49345, -0.199307], [4.49345, 4.20355, 0.199307], [0.289908, 0.0, 1.993123], [2.609092, 2.899, 1.993123], [1.30455, 1.59445, 4.185553], [4.20355, 1.30455, 3.78694], [1.59445, 4.49345, 4.185553], [4.49345, 4.20355, 3.78694], [-0.289908, 0.0, 5.97937], [3.188908, 2.899, 5.97937], [0.0, 0.0, 0.0], [2.899, 2.899, 0.0], [0.0, 0.0, 3.986247], [2.899, 2.899, 3.986247], [2.899, 0.0, 1.993123], [0.0, 2.899, 1.993123], [2.899, 0.0, 5.97937], [0.0, 2.899, 5.97937]]}, "structure_after_relaxing_A": {"symbols": ["O", "O", "O", "O", "O", "O", "O", "O", "O", "O", "O", "O", "Sc", "Sc", "Sc", "Sc", "Bi", "Bi", "Bi", "Bi"], "cell": [[5.798, 0.0, 0.0], [0.0, 5.798, 0.0], [0.0, 0.0, 7.925929]], "positions": [[1.081792, 1.789041, 7.484597], [3.980792, 1.109959, 0.441332], [1.817208, 4.688041, 7.484597], [4.716208, 4.008959, 0.441332], [0.68205, 0.188901, 1.981482], [2.21695, 3.087901, 1.981482], [1.081792, 1.789041, 4.404297], [3.980792, 1.109959, 3.521632], [1.817208, 4.688041, 4.404297], [4.716208, 4.008959, 3.521632], [5.11595, -0.188901, 5.944447], [3.58105, 2.710099, 5.944447], [0.0, -0.0, -0.0], [2.899, 2.899, -0.0], [0.0, -0.0, 3.962964], [2.899, 2.899, 3.962964], [2.932924, -0.194945, 1.981482], [-0.033924, 2.704055, 1.981482], [2.865076, 0.194945, 5.944447], [0.033924, 3.093945, 5.944447]]}}, {"material": "Ba₀.₅Sr₀.₅HfO₃", "is_an_ordered_model_of_an_alloy": true, "strains_along_the_cell_vectors_in_the_plane_percent": [-0.79, -0.79], "principal_strains_in_the_plane_percent": [-0.79, -0.79], "strain_along_the_growth_percent": 0.61, "mean_bonds_A": {"Hf–O": 2.077}, "mean_B_O_B_angles_degrees": {"in the plane": 165.5, "across the plane": 165.2}, "electronic_permittivity_r2scan": 4.22, "share_of_exact_exchange": 0.237, "orbitals_of_the_edges_r2scan": {"valence": {"O 2p": 0.997}, "conduction": {"O 2p": 0.017, "Hf 5d": 0.982}}, "gap_eV": {"r²SCAN": 4.406, "HSE06": 5.411, "dielectric-dependent hybrid": 6.046, "that hybrid with spin–orbit coupling": 5.967}, "structure_before_relaxing_A": {"symbols": ["O", "O", "O", "O", "O", "O", "O", "O", "O", "O", "O", "O", "Hf", "Hf", "Hf", "Hf", "Ba", "Sr", "Ba", "Sr"], "cell": [[5.798, 0.0, 0.0], [0.0, 5.798, 0.0], [0.0, 0.0, 8.303277]], "positions": [[1.30455, 1.59445, -0.207599], [4.20355, 1.30455, 0.207599], [1.59445, 4.49345, -0.207599], [4.49345, 4.20355, 0.207599], [0.289877, 0.0, 2.075819], [2.609123, 2.899, 2.075819], [1.30455, 1.59445, 4.359237], [4.20355, 1.30455, 3.94404], [1.59445, 4.49345, 4.359237], [4.49345, 4.20355, 3.94404], [-0.289877, 0.0, 6.227457], [3.188877, 2.899, 6.227457], [0.0, 0.0, 0.0], [2.899, 2.899, 0.0], [0.0, 0.0, 4.151638], [2.899, 2.899, 4.151638], [2.899, 0.0, 2.075819], [0.0, 2.899, 2.075819], [2.899, 0.0, 6.227457], [0.0, 2.899, 6.227457]]}, "structure_after_relaxing_A": {"symbols": ["O", "O", "O", "O", "O", "O", "O", "O", "O", "O", "O", "O", "Hf", "Hf", "Hf", "Hf", "Ba", "Sr", "Ba", "Sr"], "cell": [[5.798, 0.0, 0.0], [0.0, 5.798, 0.0], [0.0, 0.0, 8.314251]], "positions": [[1.29327, 1.605746, 8.048425], [4.224552, 1.325548, 0.001767], [1.573448, 4.472452, 8.312483], [4.50473, 4.192254, 0.265826], [0.149185, 0.223631, 2.078563], [2.673189, 2.752105, 2.078563], [1.29327, 1.605746, 4.422951], [4.224552, 1.325548, 4.155358], [1.573448, 4.472452, 4.158893], [4.50473, 4.192254, 3.891299], [5.648815, -0.223631, 6.235688], [3.124811, 3.045895, 6.235688], [0.0, 0.0, -0.0], [2.899, 2.899, -0.0], [0.0, 0.0, 4.157125], [2.899, 2.899, 4.157125], [2.934469, -0.035992, 2.078563], [0.042296, 2.855588, 2.078563], [2.863531, 0.035992, 6.235688], [-0.042296, 2.942412, 6.235688]]}}], "superlattice": {"thicknesses_A": {"Ba₀.₅Sr₀.₅HfO₃": 22.9, "BiScO₃": 25.8}, "atoms_held": [1, 3, 6, 8, 11, 14, 17, 20, 23, 26, 29, 31, 34, 36, 39, 42, 45, 48, 51, 53, 56, 59, 63, 66, 70, 73, 76, 79, 82, 85, 89, 92, 95, 98, 102, 105, 108, 111, 115, 118], "structure_before_relaxing_A": {"symbols": ["O", "O", "O", "O", "O", "O", "O", "O", "O", "O", "O", "O", "O", "O", "O", "O", "O", "O", "O", "O", "O", "O", "O", "O", "O", "O", "O", "O", "O", "O", "O", "O", "O", "Hf", "Hf", "Hf", "Hf", "Hf", "Hf", "Hf", "Hf", "Hf", "Hf", "Hf", "Ba", "Ba", "Ba", "Sr", "Sr", "Sr", "Ba", "Ba", "Sr", "Sr", "Sr", "O", "O", "O", "O", "O", "O", "O", "O", "O", "O", "O", "O", "O", "O", "O", "O", "O", "O", "O", "O", "O", "O", "O", "O", "O", "O", "O", "O", "O", "O", "O", "O", "O", "O", "O", "O", "O", "O", "O", "Sc", "Sc", "Sc", "Sc", "Sc", "Sc", "Sc", "Sc", "Sc", "Sc", "Sc", "Sc", "Sc", "Bi", "Bi", "Bi", "Bi", "Bi", "Bi", "Bi", "Bi", "Bi", "Bi", "Bi", "Bi", "Bi"], "cell": [[5.798, 0.0, 0.0], [0.0, 5.798, 0.0], [0.0, 0.0, 48.623459]], "positions": [[1.29327, 1.605746, 48.357634], [1.29327, 1.605746, 8.048425], [1.29327, 1.605746, 16.362676], [4.224552, 1.325548, 8.316018], [4.224552, 1.325548, 16.630269], [1.573448, 4.472452, 48.621692], [1.573448, 4.472452, 8.312483], [1.573448, 4.472452, 16.626734], [4.50473, 4.192254, 8.580077], [4.50473, 4.192254, 16.894328], [0.149185, 0.223631, 2.078563], [0.149185, 0.223631, 10.392814], [0.149185, 0.223631, 18.707065], [2.673189, 2.752105, 2.078563], [2.673189, 2.752105, 10.392814], [2.673189, 2.752105, 18.707065], [1.29327, 1.605746, 4.422951], [1.29327, 1.605746, 12.737202], [1.29327, 1.605746, 21.051453], [4.224552, 1.325548, 4.155358], [4.224552, 1.325548, 12.469609], [4.224552, 1.325548, 20.78386], [1.573448, 4.472452, 4.158893], [1.573448, 4.472452, 12.473144], [1.573448, 4.472452, 20.787395], [4.50473, 4.192254, 3.891299], [4.50473, 4.192254, 12.20555], [4.50473, 4.192254, 20.519801], [5.648815, 5.574369, 6.235688], [5.648815, 5.574369, 14.549939], [3.124811, 3.045895, 6.235688], [3.124811, 3.045895, 14.549939], [3.124811, 3.045895, 22.86419], [-0.0, -0.0, 0.0], [-0.0, -0.0, 8.314251], [-0.0, -0.0, 16.628502], [2.899, 2.899, 8.314251], [2.899, 2.899, 16.628502], [-0.0, -0.0, 4.157125], [-0.0, -0.0, 12.471376], [-0.0, -0.0, 20.785627], [2.899, 2.899, 4.157125], [2.899, 2.899, 12.471376], [2.899, 2.899, 20.785627], [2.934469, 5.762008, 2.078563], [2.934469, 5.762008, 10.392814], [2.934469, 5.762008, 18.707065], [0.042296, 2.855588, 2.078563], [0.042296, 2.855588, 10.392814], [0.042296, 2.855588, 18.707065], [2.863531, 0.035992, 6.235688], [2.863531, 0.035992, 14.549939], [5.755704, 2.942412, 6.235688], [5.755704, 2.942412, 14.549939], [5.755704, 2.942412, 22.86419], [1.081792, 1.789041, 24.404341], [1.081792, 1.789041, 32.33027], [1.081792, 1.789041, 40.256199], [3.980792, 1.109959, 25.287005], [3.980792, 1.109959, 33.212934], [3.980792, 1.109959, 41.138863], [3.980792, 1.109959, 0.441332], [1.817208, 4.688041, 24.404341], [1.817208, 4.688041, 32.33027], [1.817208, 4.688041, 40.256199], [4.716208, 4.008959, 25.287005], [4.716208, 4.008959, 33.212934], [4.716208, 4.008959, 41.138863], [4.716208, 4.008959, 0.441332], [0.68205, 0.188901, 26.827155], [0.68205, 0.188901, 34.753084], [0.68205, 0.188901, 42.679013], [2.21695, 3.087901, 26.827155], [2.21695, 3.087901, 34.753084], [2.21695, 3.087901, 42.679013], [1.081792, 1.789041, 29.24997], [1.081792, 1.789041, 37.175899], [1.081792, 1.789041, 45.101828], [3.980792, 1.109959, 28.367305], [3.980792, 1.109959, 36.293234], [3.980792, 1.109959, 44.219163], [1.817208, 4.688041, 29.24997], [1.817208, 4.688041, 37.175899], [1.817208, 4.688041, 45.101828], [4.716208, 4.008959, 28.367305], [4.716208, 4.008959, 36.293234], [4.716208, 4.008959, 44.219163], [5.11595, 5.609099, 22.864191], [5.11595, 5.609099, 30.79012], [5.11595, 5.609099, 38.716049], [5.11595, 5.609099, 46.641978], [3.58105, 2.710099, 30.79012], [3.58105, 2.710099, 38.716049], [3.58105, 2.710099, 46.641978], [-0.0, -0.0, 24.845673], [-0.0, -0.0, 32.771602], [-0.0, -0.0, 40.697531], [2.899, 2.899, 24.845673], [2.899, 2.899, 32.771602], [2.899, 2.899, 40.697531], [2.899, 2.899, 0.0], [-0.0, -0.0, 28.808637], [-0.0, -0.0, 36.734566], [-0.0, -0.0, 44.660495], [2.899, 2.899, 28.808637], [2.899, 2.899, 36.734566], [2.899, 2.899, 44.660495], [2.932924, 5.603055, 26.827155], [2.932924, 5.603055, 34.753084], [2.932924, 5.603055, 42.679013], [5.764076, 2.704055, 26.827155], [5.764076, 2.704055, 34.753084], [5.764076, 2.704055, 42.679013], [2.865076, 0.194945, 22.864191], [2.865076, 0.194945, 30.79012], [2.865076, 0.194945, 38.716049], [2.865076, 0.194945, 46.641978], [0.033924, 3.093945, 30.79012], [0.033924, 3.093945, 38.716049], [0.033924, 3.093945, 46.641978]]}, "structure_after_relaxing_A": {"symbols": ["O", "O", "O", "O", "O", "O", "O", "O", "O", "O", "O", "O", "O", "O", "O", "O", "O", "O", "O", "O", "O", "O", "O", "O", "O", "O", "O", "O", "O", "O", "O", "O", "O", "Hf", "Hf", "Hf", "Hf", "Hf", "Hf", "Hf", "Hf", "Hf", "Hf", "Hf", "Ba", "Ba", "Ba", "Sr", "Sr", "Sr", "Ba", "Ba", "Sr", "Sr", "Sr", "O", "O", "O", "O", "O", "O", "O", "O", "O", "O", "O", "O", "O", "O", "O", "O", "O", "O", "O", "O", "O", "O", "O", "O", "O", "O", "O", "O", "O", "O", "O", "O", "O", "O", "O", "O", "O", "O", "O", "Sc", "Sc", "Sc", "Sc", "Sc", "Sc", "Sc", "Sc", "Sc", "Sc", "Sc", "Sc", "Sc", "Bi", "Bi", "Bi", "Bi", "Bi", "Bi", "Bi", "Bi", "Bi", "Bi", "Bi", "Bi", "Bi"], "cell": [[5.798, 0.0, 0.0], [0.0, 5.798, 0.0], [0.0, 0.0, 48.623459]], "positions": [[1.188622, 1.688267, 48.216942], [1.29327, 1.605746, 8.048425], [1.29085, 1.600754, 16.347277], [4.224552, 1.325548, 8.316018], [4.234354, 1.340697, 16.692843], [1.627047, 4.560464, 48.361822], [1.573448, 4.472452, 8.312483], [1.57087, 4.471109, 16.568249], [4.50473, 4.192254, 8.580077], [4.485684, 4.200256, 16.894596], [0.204537, 0.242074, 2.074189], [0.149185, 0.223631, 10.392814], [0.246845, 0.133829, 18.701552], [2.592, 2.797286, 2.103412], [2.673189, 2.752105, 10.392814], [2.579443, 2.786755, 18.70766], [1.317644, 1.568016, 4.456175], [1.29327, 1.605746, 12.737202], [1.492195, 1.415463, 21.141055], [4.256478, 1.363902, 4.118117], [4.224552, 1.325548, 12.469609], [4.428253, 1.492069, 20.525793], [1.510987, 4.426581, 4.213933], [1.573448, 4.472452, 12.473144], [1.442432, 4.303726, 20.952777], [4.458364, 4.235261, 3.903644], [4.50473, 4.192254, 12.20555], [4.419089, 4.283467, 20.448163], [5.626036, 5.588217, 6.240376], [5.648815, 5.574369, 14.549939], [3.136067, 3.039464, 6.241151], [3.124811, 3.045895, 14.549939], [3.356733, 2.710895, 22.820188], [-0.02243, -0.018983, 0.033456], [0.0, 0.0, 8.314251], [0.002409, -0.007834, 16.63667], [2.899, 2.899, 8.314251], [2.879583, 2.90324, 16.628072], [-0.005682, -0.001918, 4.180135], [0.0, 0.0, 12.471376], [-0.004939, 0.002, 20.789853], [2.88575, 2.896455, 4.156125], [2.899, 2.899, 12.471376], [2.935785, 2.916189, 20.756563], [2.918933, 5.74118, 2.117869], [2.934469, 5.762008, 10.392814], [2.924206, 5.778775, 18.722557], [0.043169, 2.838805, 2.179009], [0.042296, 2.855588, 10.392814], [-0.008256, 2.854301, 18.682338], [2.86567, 0.032433, 6.244432], [2.863531, 0.035992, 14.549939], [5.758764, 2.944139, 6.252701], [5.755704, 2.942412, 14.549939], [5.835663, 3.011912, 22.724559], [1.319488, 1.610176, 24.355863], [1.081792, 1.789041, 32.33027], [1.082839, 1.782103, 40.246295], [3.971507, 1.034766, 25.075417], [3.980792, 1.109959, 33.212934], [3.988308, 1.106522, 41.149444], [4.018649, 1.127115, 0.101366], [1.850507, 4.680183, 24.528708], [1.817208, 4.688041, 32.33027], [1.815491, 4.680707, 40.234668], [4.759115, 3.947456, 25.254758], [4.716208, 4.008959, 33.212934], [4.728453, 3.997357, 41.123478], [4.618225, 4.116739, 0.411406], [0.66087, 0.150772, 26.831392], [0.68205, 0.188901, 34.753084], [0.680848, 0.188496, 42.674063], [2.233197, 3.147749, 26.840201], [2.21695, 3.087901, 34.753084], [2.190231, 3.065138, 42.64317], [1.103209, 1.791959, 29.247653], [1.081792, 1.789041, 37.175899], [1.077179, 1.735109, 45.077729], [4.022102, 1.145532, 28.331783], [3.980792, 1.109959, 36.293234], [3.92579, 1.080036, 44.260614], [1.854548, 4.70765, 29.22327], [1.817208, 4.688041, 37.175899], [1.558293, 4.462926, 45.178917], [4.755267, 3.993953, 28.370003], [4.716208, 4.008959, 36.293234], [4.609704, 4.041105, 44.161422], [5.336335, 5.646023, 22.818406], [5.116314, 5.600268, 30.784058], [5.11595, 5.609099, 38.716049], [5.192075, 5.667874, 46.636424], [3.592728, 2.727876, 30.79346], [3.58105, 2.710099, 38.716049], [3.417955, 2.637786, 46.606596], [0.035111, -0.041679, 24.795786], [0.0, 0.0, 32.771602], [0.019414, -0.009456, 40.697301], [2.907959, 2.936583, 24.822234], [2.899, 2.899, 32.771602], [2.895972, 2.905972, 40.691244], [2.973697, 2.966157, 0.073281], [-0.024884, 0.028542, 28.799215], [0.0, 0.0, 36.734566], [0.016938, -0.04799, 44.65617], [2.918299, 2.877234, 28.817691], [2.899, 2.899, 36.734566], [2.872795, 2.928509, 44.627057], [2.830254, 5.537435, 26.776625], [2.932924, 5.603055, 34.753084], [2.972845, 5.628179, 42.674819], [5.756965, 2.73937, 26.851959], [5.764076, 2.704055, 34.753084], [5.763727, 2.69912, 42.686136], [2.862285, 0.415303, 23.082053], [2.855193, 0.182656, 30.786364], [2.865076, 0.194945, 38.716049], [3.037019, 0.45292, 46.747481], [0.036224, 3.103757, 30.791936], [0.033924, 3.093945, 38.716049], [0.251134, 3.090627, 46.610925]]}}, "run_times": ["r²SCAN relaxation of a strained layer in the DFT code, 4 runs (20 atoms): 59 to 126 s each on 16 vCPUs (Intel Xeon).", "r²SCAN bands and permittivity of a strained layer in the DFT code, 2 runs (20 atoms): 166 to 484 s each on 16 vCPUs (Intel Xeon).", "r²SCAN, HSE06, dielectric-dependent hybrid and spin–orbit levels of a strained layer in the DFT code, 2 runs (20 atoms): 210 to 298 s each on 16 vCPUs (Intel Xeon).", "r²SCAN relaxation of the superlattice (120 atoms): 595 s on 16 vCPUs (Intel Xeon)."]}